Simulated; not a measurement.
{"formula": "U2Np3O10", "space_group": "P-1", "property": "electric field gradients and quadrupole couplings", "method": {"name": "r²SCAN+U (U = 1 eV on uranium and 1 eV on Np)", "program": "dft", "known_error": "In our tests on 74 crystals, none a known magnet or with a U, 83 quadrupole couplings lay typically 10% from the measured ones, but small ones can be far off, and in four salts with nearly degenerate d orbitals Fe's Mössbauer splittings were mostly 1.6 to 3 times too large."}, "notes": ["The gradients are for atoms at rest. Vzz is the tensor's principal value of largest size. A coupling is the size of eQVzz/h, for the isotope's tabulated quadrupole moment Q (Stone, IAEA, INDC(NDS)-0833, 2021). A site's number counts its element's sites in the structure's order.", "Spin–orbit coupling is left out, which can move the gradients at and beside U and Np. In our tests it moved some heavy elements' by next to nothing, and Bi's in Bi₂Se₃ by over half.", "The gradients are those of the magnetic state, whose order, uneven filling of the orbitals or slight distortion can give a site a gradient or an asymmetry that the structure's symmetry forbids. Where it makes a site's atoms differ, the largest is given. An NQR line leaves out the hyperfine field of that order, which would split it.", "The remaining notes are on the crystal's structure and ground state.", "The ground state's moments on uranium and neptunium are the spins alone, without the orbital moments that spin–orbit coupling brings. The real moments on uranium and neptunium, and their order, may be quite different, or they may vanish.", "In our tests on UO₂, CeO₂ and CeF₃, the gap in r²SCAN+U was about 1 to 3 eV too narrow (against the measured gaps in Chen and Kaltsoyannis, J. Phys. Chem. C 126, 11426, 2022; Lukens et al., Chemical Science, 2023; and Itoh et al., Journal of Luminescence, 2009).", "r²SCAN+U can choose the wrong magnetic order, or give one to a crystal that really has none."], "caution": "Some of these results are doubtful; see the notes after them.", "values": {"sites": {"U": {"Vzz_1e21_V_per_m2": null}, "Np1": {"Vzz_1e21_V_per_m2": null}, "Np2": {"Vzz_1e21_V_per_m2": null}, "O1": {"Vzz_1e21_V_per_m2": -0.71, "asymmetry": 0.98, "isotope": "17O", "quadrupole_coupling_size_MHz": 0.439, "highest_NQR_line_MHz": 0.116}, "O2": {"Vzz_1e21_V_per_m2": 0.23, "asymmetry": 0.68, "Vzz_axis": "at 85° to its shortest bond (to Np)", "isotope": "17O", "quadrupole_coupling_size_MHz": 0.14, "highest_NQR_line_MHz": 0.039}, "O3": {"Vzz_1e21_V_per_m2": -0.75, "asymmetry": 0.47, "Vzz_axis": "towards a neighbouring U", "isotope": "17O", "quadrupole_coupling_size_MHz": 0.465, "highest_NQR_line_MHz": 0.134}, "O4": {"Vzz_1e21_V_per_m2": -0.56, "asymmetry": 0.48, "Vzz_axis": "towards a neighbouring U", "isotope": "17O", "quadrupole_coupling_size_MHz": 0.348, "highest_NQR_line_MHz": 0.1}, "O5": {"Vzz_1e21_V_per_m2": -0.79, "asymmetry": 0.56, "Vzz_axis": "at 51° to its shortest bond (to Np)", "isotope": "17O", "quadrupole_coupling_size_MHz": 0.488, "highest_NQR_line_MHz": 0.139}}}, "structure": {"cell": {"a": 5.451, "b": 6.656, "c": 6.697, "alpha": 80.54, "beta": 66.03, "gamma": 66.19}, "sites": [["U", "2i", 0.4016, 0.3987, 0.8004], ["Np", "1a", 0, 0, 0], ["Np", "2i", 0.2009, 0.2003, 0.3996], ["O", "2i", 0.07, 0.305, 0.1015], ["O", "2i", 0.1448, 0.9108, 0.2971], ["O", "2i", 0.2495, 0.508, 0.4908], ["O", "2i", 0.349, 0.1044, 0.6987], ["O", "2i", 0.4262, 0.7014, 0.9015]], "relaxed_in": "r²SCAN+U (U = 1 eV on uranium and 1 eV on Np)", "starting_structure": "a guess, made by putting other elements into another crystal's structure, and relaxing or resizing it with learned potentials"}, "ground_state": {"method": "r²SCAN+U", "program": "dft", "energy_above_hull_meV_per_atom": 0, "magnetic_order": "ferromagnetic", "kind_of_order_is_decided_in_this_method": false}, "notes_on_the_results": {"notes": ["In 10²¹ V/m², Vzz comes out as −13.5 (asymmetry 0.23) at U, +15.8 (asymmetry 0.82) at Np1 and −6.24 (asymmetry 1.00) at Np2. That isn't given as a value, since the f shell may be partly filled, and this calculation can't be relied on for which of its orbitals are filled.", "By Löwdin's projections, O1's p orbital along the axis of Vzz holds 1.62 electrons, and the two across it 1.61 each on average; O3's p orbital along the axis of Vzz holds 1.62 electrons, and the two across it 1.61 each on average; O5's p orbital along the axis of Vzz holds 1.62 electrons, and the two across it 1.61 each on average. These counts move charge from anions to cations, so they compare only between sites with like neighbours, and to about 0.03 electron. In our tests an imbalance of under 0.2 electron followed the gradient poorly.", "Where the asymmetry is near 1, Vzz's sign and axis say little.", "The remaining notes are on the crystal's structure and ground state.", "The crystal's relaxation began in space group C2/m with 15 atoms in the primitive cell, and didn't keep that symmetry.", "The magnetic order is undecided, since an order that lay near or below parallel spins in rougher runs has no final run on this structure.", "The electrons with a U may settle in several states, and this is the lowest that a search found in this cell. An order of f orbitals can distort a crystal far more here than it really does."]}, "run_times": {"this_property": ["r²SCAN+U single point with electric field gradients (30 atoms, 128 k-points, spin-polarised): 6.9 min on 16 vCPUs (Intel Xeon).", "r²SCAN+U single point (30 atoms, 128 k-points, spin-polarised): 9.4 min on 16 vCPUs (Intel Xeon).", "Together these used 4.4 vCPU-hours."]}}